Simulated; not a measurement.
{"film": "amorphous In–Zn oxide (In:Zn = 2:1)", "defect": "an oxygen vacancy", "series": "Oxygen vacancies in amorphous In–Zn oxide (In:Zn = 2:1), from site to site", "method": "Plane-wave PAW DFT in our DFT code, at the one k-point (¼, ¼, ¼) and at the film's own fixed lattice. r²SCAN found the structures, with the middle of a smooth cutoff at 330 eV in the searches and then at 540 eV. HSE06, DD-PBE0 and HISS are single points at those structures, at 510 eV. DD-PBE0 has 1/ε∞ = 0.246 of exact exchange, by the film's calculated ε∞, and HISS is a double range-separated hybrid. An even number of electrons was relaxed without spin, and then tested for a lower magnetic state in r²SCAN, but in the hybrids only at saddles with a narrow gap. \"HSE06, relaxed\" is no single point, but has each structure converged again in HSE06. At each charge DFT relaxed starting structures about the site, and for a full shell that stayed there a learned potential proposed more. The lowest form at the site was taken, which needn't be the lowest in the cell. Where hops were searched, it then settled, step by step, into any lower minimum that it reaches with its electrons kept, either over less than 0.2 eV or, if that minimum is no hop away, by a way no higher than its lowest hop. Values are for the settled form unless they say otherwise. A vacancy lies at that O site of the perfect film which is left over when all O are matched to those by the least movement, so it can move while trapped electrons stay on some of the same metals. An ionised one often settles at another site, and its main level then includes that move. Annealing, which wasn't done, would let an ionised one find lower sites and the glass close up further about it, and so raise its levels. A formation energy has the Fermi level at the conduction edge, counts O from ½O₂ and H from ½H₂ at rest, and has Kumagai and Oba's correction for a charge's images. A level (q/q′) is the Fermi level at which those charges tie. Levels are counted from the same method's conduction edge in the perfect cell, with its atoms at rest, so a negative one is in the gap and a positive one in the band. That edge is at Γ, from a 2×2×2 mesh. Electrons that spread over more than a quarter of the atoms are the band's, and give no value. Atoms' shares and charges, lengths and harmonic wavenumbers are r²SCAN's. A free energy adds the ideal gas and three modes for each atom that comes or goes, and no other change in the film's vibrations or edges. To see whether the glass itself had relaxed, each full shell's form was undone, with any missing O put back in the best of up to 25 holes. A form one hop away wasn't, and may include such a gain. It's the end of one of the lowest few hops, and others may end lower. In, Ga and Zn count as bonded to O within 2.65, 2.35 and 2.5 Å, and to H within 2.45, 2.2 and 2.25. A bond to O is broken or made if it passes that by 0.15 Å on both sides. Coordinates are in Å from the O, the vacant site, the H or the middle of two H.", "film's_making": "The film is modelled by 8 cubic, periodic and stoichiometric cells of 168 atoms, with no surface and no hydrogen of their own. A learned potential cooled each from a melt, at 30 K/ps from 1,900 to 700 K, at no pressure. Most compositions were cooled more slowly, but those like this one then tend to crystallise. r²SCAN relaxed the cells to zero pressure, though a cube keeps a shear stress of about 1 GPa, and aged them: it put a vacancy (neutral, and +2) or a proton at each O, or a hydride beside each metal atom, relaxed, undid that and relaxed again, and kept any form that was over 0.04 eV lower with no O–O or metal–metal bond. A wider search can still find lower ones. A sputtered or ALD film isn't made so, and its structure may differ.", "known_errors": "At 34 sites r²SCAN's search was repeated with twice the effort and another seed. Of their 60 forms, 49 kept their energy within 0.05 eV. Seven came out lower, by up to 0.4 eV (about 30% of r²SCAN's gap), and four higher, by up to 0.75. Forms in five compositions were relaxed again in cells eight times as large, in r²SCAN at the lower cutoff and with no new search. Some bare vacancies then gave their electrons to the band, and fell by 0.4 to 1.5 eV (30% of r²SCAN's gap or more), so the small cell can hold forms that a film wouldn't. They were all three neutral ones whose filled level lay within 0.3 eV of the conduction edge, three of 13 from there to 0.7, and seven of nine at +1 within 0.6, but none of 13 deeper forms. With electrons kept at the defect, 39 levels moved by 0.05 eV (root mean square; 4% of that gap), and 81 formation energies by 0.06, but 20 others, in which more than five atoms move over 0.5 Å, by 0.18 (15%). At the same structures, 16 r²SCAN levels differed in VASP by 0.04 eV, and 40 formation energies by 0.07 (root mean squares; 3 and 5% of the gap). From each method's conduction edge, 29 levels lay on average 0.57 eV higher in r²SCAN than in the RPA with G₀W₀'s edge, and 0.40 higher in HSE06 (19 and 14% of G₀W₀'s gap). DD-PBE0's and HISS's differed from the RPA's by 2 and 5% of it (root mean squares), though their gaps are 17% wider. Where the ionised vacancy barely stays at its site, how far it settles depends on the search. ", "lab_check": "We found no measured thermodynamic level or formation energy of this defect in an amorphous film, so those and their trends with composition are unchecked. In crystalline ZnO, each method makes the vacancy deep, with no stable +1 charge, as is observed. Its filled level's depth there was 32% (1.0 eV) less than its absorption peak's energy in HSE06, which misses our bar of 0.8 eV, and 9 to 11% less in DD-PBE0 and HISS. With no bar set, 53 neutral vacancies' filled levels in amorphous InGaZnO₄ were compared with the mean optical depths of states in two sorts of transistor, which were put down to vacancies only by comparison with DFT. On average HSE06's were 17 and 31% too shallow, DD-PBE0's 36 and 13% too deep, and HISS's within 15%. HSE06's gap of amorphous InGaZnO₄ is 21% under measured ones, and DD-PBE0's and HISS's are 8 to 9% over.", "cell": {"atoms": "In48 Zn24 O96", "side_Å": 12.98, "film's_density_g/cm³": 6.48}, "site": "cell 5, site 150 (In3), an O that was chosen at random, apart from its cell's others", "that_O_in_the_perfect_film": {"its_metals_(and_how_many_O_each_has)": "In at 2.03 Å (5 O), In at 2.15 Å (6 O), In at 2.18 Å (6 O)", "Bader_charge_e": -1.28, "electron's_potential_energy_over_the_mean_at_O_eV": 0.19}, "cell's_gap_eV": {"r²SCAN": 0.92, "HSE06": 1.98, "DD-PBE0": 2.63, "HISS": 2.87, "HSE06, relaxed": 2.05}, "calculated_static_permittivity_in_the_correction": 14.2, "charges": [{"charge": "+2", "starting_structures": "27, of which 7 went to another place or bonding", "has_settled_at_another_O_site": {"its_metals_(and_how_many_O_each_has)": "In at 2.10 Å (6 O), Zn at 2.12 Å (5 O), In at 2.14 Å (6 O), In at 2.28 Å (5 O)", "Bader_charge_e": -1.29, "electron's_potential_energy_over_the_mean_at_O_eV": 0.11}, "from_the_chosen_site_Å": 4.83, "film's_change": {"furthest_move": "O by 2.50 Å", "move_over_0.5_Å": "6 O and 1 In", "bonds_broken": "5 In–O and 4 Zn–O", "bonds_made": "9 In–O"}, "atoms_within_3.5_Å_xyz": "O -1.31 0.76 -1.21; O 0.34 0.86 1.77; In 0.21 2.02 0.00; Zn 2.25 -0.70 -0.51; O 2.16 1.23 -0.21; In -0.51 -0.78 -2.35; In -1.39 -0.06 2.14; O -1.81 -1.92 -0.98; O 1.49 -1.38 -2.09; Zn -3.02 -0.42 -0.81; O 2.75 -1.28 1.31; O -3.17 0.23 1.06; In 2.48 0.90 2.10; O -1.76 2.88 0.36", "formation_energy_eV": {"r²SCAN": 1.65, "HSE06": 1.81, "DD-PBE0": 2.39, "HISS": 2.75, "HSE06, relaxed": 1.88}, "of_which_the_images'_correction_in_r²SCAN_eV": 0.31, "formation_energy_at_the_chosen_site,_before_it_settles_eV": {"DD-PBE0": 3.12}}, {"charge": "+1", "starting_structures": "2, of which 2 gave electrons to the conduction band", "no_form": "r²SCAN found none here, and the hybrids weren't tried."}, {"charge": "0", "starting_structures": "36, of which 9 gave electrons to the conduction band", "trapped_electrons": {"of_the_highest_filled_level": "In with 3 O has 23% (and gains 0.76 e), In with 4 O has 10% (and gains 0.33 e)", "closest_of_those_metals": "In–In at 2.80 Å, against 3.09 in the perfect film"}, "film's_change": {"furthest_move": "O by 0.81 Å", "move_over_0.5_Å": "2 O", "bonds_broken": "2 In–O", "bonds_made": "1 In–O"}, "atoms_within_3.5_Å_xyz": "In 1.47 0.29 0.87; In 0.97 -1.89 -0.82; O -1.92 0.56 -1.19; In -2.29 -0.13 0.93; O -1.06 -0.87 2.38; O -0.34 -1.52 -2.44; O -2.06 -2.15 0.00; O 0.74 1.42 2.52; In -0.43 0.59 -2.93; In -1.45 2.73 -0.61; O -2.12 2.00 1.32; Zn -2.39 -1.47 -1.80; O 0.95 -3.06 1.00; O 2.90 1.71 0.25; O 2.87 -1.28 -1.47", "trapped_electrons'_Kohn–Sham_level_eV": {"r²SCAN": -0.47, "HSE06": -1.01, "DD-PBE0": -1.63, "HISS": -1.53}, "formation_energy_eV": {"HSE06": 2.59, "DD-PBE0": 2.6, "HISS": 2.92}}], "level_(+2/0)_from_the_conduction_edge_eV": {"HSE06": 0.39, "DD-PBE0": 0.1, "HISS": 0.08}, "stable_charge_at_the_conduction_edge,_before_any_hop": {"r²SCAN": "+2", "HSE06": "+2", "DD-PBE0": "+2", "HISS": "+2"}, "those_methods_agree_on_it": true, "levels_with_every_charge_at_the_chosen_site_eV": {"(+2/0)": {"HSE06": 0.02, "DD-PBE0": -0.26, "HISS": -0.35}}, "notes": ["At charge 0, relaxing in HSE06 led to another structure, with a move of 0.6 Å, so that has no value."], "note_on_the_runs": "A run of rough relaxations has up to four, with the time of all and the steps of the longest.", "run_times": ["rough r²SCAN relaxations of a search, in our DFT code, 27 runs (167 to 168 atoms): 60 to 1,147 s each on 4 vCPUs (AMD EPYC, Intel Xeon).", "relaxations with a learned potential, and not DFT, 2 runs (167 atoms): 6 to 8 s each on one shared H100.", "rough r²SCAN relaxations of a search, in our DFT code, 9 runs (167 to 168 atoms): 101 to 870 s each on 8 vCPUs (AMD EPYC, Intel Xeon).", "r²SCAN relaxation and single point, in our DFT code, 6 runs (167 to 168 atoms): 167 to 388 s each on 8 vCPUs (AMD EPYC, AMD EPYC 9755, Intel Xeon).", "single points in HSE06, DD-PBE0, HISS, with the search for lower states, in our DFT code (167 atoms): 44 s on one H100.", "HSE06 relaxation and single point, in our DFT code (167 atoms): 20 s on one H100.", "single points in HSE06, DD-PBE0, HISS, with the search for lower states, in our DFT code, 3 runs (167 to 168 atoms): 37 to 48 s each on one H200.", "HSE06 relaxation and single point, in our DFT code, 3 runs (167 to 168 atoms): 23 to 25 s each on one H200.", "the molecule O₂ in each method, in our DFT code (2 atoms): 246 s on 8 vCPUs (AMD EPYC).", "r²SCAN force constants by finite differences, in our DFT code (168 atoms): 173 s on 8 vCPUs (AMD EPYC).", "single points in r²SCAN, HSE06, DD-PBE0, HISS, with the search for lower states, in our DFT code (168 atoms): 121 s on one H200.", "single points in HSE06, with the search for lower states, in our DFT code (168 atoms): 36 s on one H200."]}